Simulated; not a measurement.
{"formula": "Rh2CuBi", "space_group": "Fm-3m", "property": "relaxed structure and formation energy", "method": {"name": "r²SCAN", "program": "dft", "known_error": "On compounds other than oxides and halides in our tests, it missed measured formation enthalpies by 0.06 eV per atom and volumes by 1.6% on average. Its competing phases and elements may have used any of our builds. Put on one zero, their energies agreed within 0.13 meV per atom in nine of ten, but about one magnetic run in fifty ended in another state."}, "notes": ["A learned potential took the relaxation's first steps, and DFT finished it. No distortion of lower symmetry was looked for, except any that an order of spins or orbitals brings, so the crystal may be unstable against one.", "The values with spin–orbit coupling rest on a further run, with no atom moved and the spins started along c. All the others leave it out. In our tests on four compounds of Pb, formation energies lay 0.12 eV per atom below measured enthalpies on average without the coupling, and 0.03 below with it.", "The hull is built from a list of measured and predicted phases of these elements, in the same method. Most of those were relaxed by a learned potential and then loosely by DFT, which in a few left the potential's cell as it was.", "In our tests the cohesive energies of 22 transition metals missed by 0.4 eV per atom on average, and a compound carries its elements' errors in proportion.", "Without spin–orbit coupling, which lowers free atoms of Tl, Pb, Bi and Po, the cohesive energy is too high.", "The states at the Fermi level are averaged over about 0.1 eV.", "The formation energy is relative to fcc Rh, fcc Cu and rhombohedral Bi.", "Our list of phases has no other structure of this formula, so none was compared."], "caution": "Some of these results are doubtful; see the notes after them.", "structure": {"cell": {"a": 6.304}, "sites": [["Rh", "8c", 0.25, 0.25, 0.25], ["Cu", "4a", 0, 0, 0], ["Bi", "4b", 0.5, 0.5, 0.5]], "relaxed_in": "r²SCAN", "before_relaxation": {"source": "a calculated one from the Alexandria database", "space_group": "Fm-3m", "cell": {"a": 6.38}, "sites": [["Rh", "8c", 0.25, 0.25, 0.25], ["Cu", "4a", 0, 0, 0], ["Bi", "4b", 0.5, 0.5, 0.5]]}}, "values": {"formation_energy_eV_per_atom": 0.007, "energy_above_hull_meV_per_atom": 102, "cohesive_energy_eV_per_atom": 4.26, "band_gap_eV": 0.0, "states_at_fermi_level_per_eV_per_atom": 0.76, "unenhanced_sommerfeld_coefficient_mJ_per_K2_per_mol_of_atoms": 1.8, "density_g_per_cm3": 12.68, "volume_Å3_per_atom": 15.66, "magnetic_order": "ferromagnetic", "kind_of_order_is_decided_in_this_method": false, "net_moment_μB_per_formula_unit": 0.17, "formation_energy_with_spin_orbit_eV_per_atom": 0.061, "band_gap_with_spin_orbit_eV": 0.0, "dimensions_of_bonding": 3, "is_polar": false, "nearest_neighbours_Å": {"Rh–Bi": 2.73, "Rh–Cu": 2.73}, "neighbours": {"Rh": "4 Bi at 2.73 Å, 4 Cu at 2.73 Å and 6 Rh at 3.15 Å", "Cu": "8 Rh at 2.73 Å and 6 Bi at 3.15 Å", "Bi": "8 Rh at 2.73 Å and 6 Cu at 3.15 Å"}, "lowest_mixture_of_other_formulas": [{"formula": "RhBi", "space_group": "P6_3/mmc", "share_of_atoms": 0.5, "formation_energy_eV_per_atom": -0.192, "structure_is_from": "the Materials Project"}, {"formula": "Cu", "share_of_atoms": 0.25}, {"formula": "Rh", "share_of_atoms": 0.25}], "energy_above_that_mixture_meV_per_atom": 102}, "notes_on_the_results": {"notes": ["The relaxed crystal is itself among the listed phases, one built by analogy with a form of Rh₂CuSb.", "The magnetic order is undecided, since the lowest states are too close to rank with confidence. DFT often gives a metal weak moments that the real one lacks, so this one's may not be real.", "Its states at the Fermi level have no value with spin–orbit coupling, since the ground state and the further runs with it and without it don't all have the same net moment, which may or may not be the coupling's doing."]}, "run_times": {"relaxation_and_ground_state": ["The learned potential PET-MAD, first guess at the structure, which DFT may not use (4 atoms): 11 s on 4 vCPUs (Intel Xeon).", "r²SCAN single point, 8 runs: from 4 s (4 atoms, 5×5×5 k-mesh, spin-polarised) to 11 s (8 atoms, 256 k-points, spin-polarised, light settings) on 4 vCPUs (AMD EPYC), summing to 53 s.", "r²SCAN relaxation, 2 runs (4 atoms): 9 s (9×9×9 k-mesh, spin-polarised, 4 steps) and 12 s (15×15×15 k-mesh, 5 steps) on 4 vCPUs (AMD EPYC).", "r²SCAN relaxation (4 atoms, 15×15×15 k-mesh, spin-polarised, 4 steps): 22 s on 16 vCPUs (Intel Xeon).", "r²SCAN single point with band energies (4 atoms, 15×15×15 k-mesh, bands at 132 k-points, spin-polarised): 18 s on 4 vCPUs (AMD EPYC).", "r²SCAN single point with density of states (4 atoms, 13×13×13 k-mesh, spin-polarised): 12 s on 4 vCPUs (AMD EPYC).", "r²SCAN+SOC single point with density of states (4 atoms, 13×13×13 k-mesh): 27 s on 16 vCPUs (AMD EPYC).", "Together these used 21 vCPU-minutes."]}}